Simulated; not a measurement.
{"formula": "SrB4S7", "space_group": "Pmn2_1", "property": "surface energy and band edges", "of": {"face": "(1 0 0)", "terminations": ["SrS, with BS2 at 1.65 Å beneath it as cut", "BS2, with S at 1.51 Å beneath it as cut"]}, "method": {"name": "r²SCAN on a slab, with HSE06 for the band edges that are marked so", "program": "dft", "known_error": "In our tests on ten faces, ionisation energies were on average 0.4 eV off in HSE06 and 0.8 in r²SCAN, and up to 1.1 and 1.7 too low (MgO), and seven faces' affinities 0.3 and 0.4 eV off on average, and up to 0.9 and 1.2; the surface energy is untested."}, "notes": ["The band edges are the crystal's own, and leave out the face's states in the gap, which either side may hold.", "The cut breaks 17.0 Sr–S (3.13 to 3.46 Å) and 3.4 B–S (1.92 Å) bonds per nm², for the two new faces together.", "The slab's two sides differ, so its energy and stress are their means, and any pair of numbers is in the order of the terminations.", "The slab is bare and stoichiometric. A learned potential (PET-OMat) chose its cut and starting positions, from which r²SCAN relaxed it, with its middle held. A reconstruction may have been missed.", "The remaining notes are on the crystal's structure and ground state.", "The gap in r²SCAN is typically 20 to 30% too narrow, by our tests."], "structure": {"cell": {"a": 13.227, "b": 5.511, "c": 5.321}, "sites": [["Sr", "2a", 0, 0.1918, 0], ["B", "4b", 0.1232, 0.6716, 0.4073], ["B", "4b", 0.248, 0.1755, 0.4263], ["S", "2a", 0, 0.8172, 0.5263], ["S", "4b", 0.1252, 0.337, 0.5013], ["S", "4b", 0.1259, 0.7137, 0.0487], ["S", "4b", 0.2392, 0.8418, 0.549]], "relaxed_in": "r²SCAN", "starting_structure": "a calculated one from the Alexandria database", "slab": {"atoms": 48, "thickness_A": 26.5, "surface_cell": {"a": 5.32, "b": 5.51, "gamma": 90.0}}}, "values": {"mean_surface_energy_J_per_m2": 0.56, "ionisation_energy_eV": [4.89, 6.22], "electron_affinity_eV": [1.67, 3.0], "ionisation_energy_hse06_eV": [5.33, 6.64], "electron_affinity_hse06_eV": [1.46, 2.77], "filled_surface_states_above_valence_top_eV": 0.24, "empty_surface_states_below_conduction_bottom_eV": 1.39, "mean_tensile_surface_stress_averaged_over_directions_N_per_m": 0.5, "outer_atoms_move_out_from_slab_middle_A": [{"Sr": -0.37, "S": 0.15}, {"S": -0.03, "B": -0.47}]}, "ground_state": {"method": "r²SCAN", "program": "dft", "energy_above_hull_meV_per_atom": 15, "magnetic_order": "none"}, "run_times": {"this_property": ["The learned potential PET-OMat, first guess at the structure, which DFT may not use (24 atoms): 8 s on 4 vCPUs (AMD EPYC).", "The learned potential PET-OMat, screening and relaxations of candidate slabs, 4 runs: from 61 s (at most 128 atoms, 1 face) to 7.5 min (at most 128 atoms, 14 faces) on 16 vCPUs (AMD EPYC), summing to 12 min.", "r²SCAN relaxation in a fixed cell, 8 runs (cell with vacuum): from 15 s (24 atoms, 12 k-points, 6 steps) to 86 s (96 atoms, 8 k-points, 7 steps) on 16 vCPUs, summing to 7.0 min.", "r²SCAN single point, 11 runs (cell with vacuum): from 7 s (24 atoms, 16 k-points) to 58 s (72 atoms, 8 k-points) on 16 vCPUs, summing to 4.5 min.", "r²SCAN single point, 5 runs: from 16 s (24 atoms, 9 k-points, cell with vacuum) to 27 s (48 atoms, 3 k-points, cell with vacuum) on 4 vCPUs (AMD EPYC), summing to 99 s.", "r²SCAN single point with band energies, 4 runs (cell with vacuum): from 63 s (48 atoms, 16 k-points, bands at 38 k-points) to 2.8 min (96 atoms, 8 k-points, bands at 18 k-points) on 16 vCPUs (AMD EPYC), summing to 6.7 min.", "r²SCAN single point with band energies (24 atoms, 18 k-points, bands at 1 k-point): 15 s on 4 vCPUs (Intel Xeon).", "HSE06 single point with band energies (24 atoms, 18 k-points, bands at 6 k-points): 25 s on 16 vCPUs (AMD EPYC).", "HSE06 single point, 4 runs (cell with vacuum): from 24 s (24 atoms, 9 k-points) to 75 s (72 atoms, 3 k-points) on 16 vCPUs (AMD EPYC), summing to 3.6 min.", "Together these used 9.3 vCPU-hours.", "These runs were for 4 cuts of its faces together."]}}